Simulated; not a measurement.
{"material": "amorphous Ga₀.₇Si₀.₃O₁.₆₅ on GaN", "family": "amorphous insulators on GaN and silicon carbide", "design": {"channel": "GaN", "host": "Ga", "guest": "Si", "share": 0.3, "nitrogen": 0}, "what": "one periodic stack of amorphous Ga₀.₇Si₀.₃O₁.₆₅ and GaN(0001), with two interfaces", "formula": "Ga154H18N120O88Si14", "method": "Quenched from the melt with the learned potential PET-MAD, and partly relaxed in r²SCAN with the channel's inner planes held. The barriers use this stack's line-up, HSE06 edges for the channel, and dielectric-dependent PBE0 edges for the vibrating glass. The channel is two mirrored halves, whose backs are capped with hydrogen and face each other across a gap.", "check_against_measurements": {"summary": "Barriers for holes were compared with 18 photoemission values from three groups, mostly of simple oxides on GaN. A change of insulator within one group's values was 0.63 eV off, against 1.03 eV for predicting no change, but among the metal oxides alone it was hardly better than predicting no change. Barriers for electrons failed the same check (1.6 eV off, no better than no change), and oxynitrides, the interface's own dipole and the other properties are unchecked.", "properties": {"barrier for holes": {"bar": "missed, with an error in a change of 0.63 eV, where 0.5 was allowed and predicting no change gives 1.03", "least_change_taken_as_resolved": "0.65 eV"}}, "failed": {"barrier for electrons": "an error in a change of 1.63 eV, against a bar of 0.50 and 1.60 for predicting no change"}}, "known_limit": "Against 12 measured cases on GaN and SiC, ten of this method's conduction edges were within about 0.8 eV, as often high as low. MgO's was about 3 eV too low, and that of an oxide of Al and Ti 1.5 eV too high. So a change in the barrier for electrons between insulators was no better than predicting none.", "caveats": ["By our own rule, a cell is partly crystallised if its cations' strongest Bragg peak is over half a perfect crystal's. Glassy ones have 0.15 to 0.4 of it, and some lie between.", "The hybrid's gaps of these glasses can miss those of real films by about 2 eV either way. Silica's is 9.9 eV against a measured 8.9 (Afanas'ev and Stesmans, 2000), and MgO's barriers on GaN are 2.3 eV for holes and 0.1 for electrons, against a measured 1.2 and 2.8 (Supardan and colleagues, 2019)."], "against_photoemission": "This very pair wasn't compared. In the check's Ga₂O₃ on GaN, the insulator's conduction edge over the channel's valence edge is 0.38 eV below one group's measured value, and the barrier for holes is within 0.1 eV of one group's measured value. This design may miss by another amount.", "quench_ps": 13.8, "partly_crystallised": false, "strongest_bragg_peak_of_the_cations": 0.231, "barriers_ev": {"electrons": 1.494, "holes": 1.383}, "r2scan_gap_at_one_k_point_ev": 1.92, "largest_force_left_ev_angstrom": 0.066, "structure_from_learned_potential": {"lattice_angstrom": [[9.567, 5.524, 0.0], [-9.567, 5.524, 0.0], [0.0, 0.0, 48.178]], "sites_fractional": [["Ga", 0.9935, 0.4948, 0.5844], ["Ga", 0.1626, 0.8274, 0.5838], ["Ga", 0.9922, 0.9942, 0.5822], ["Ga", 0.1634, 0.3267, 0.5827], ["Ga", 0.3302, 0.6613, 0.5818], ["Ga", 0.3285, 0.1609, 0.5801], ["Ga", 0.4937, 0.4911, 0.584], ["Ga", 0.6759, 0.8235, 0.5813], ["Ga", 0.4961, 0.9895, 0.5803], ["Ga", 0.6568, 0.3239, 0.58], ["Ga", 0.8313, 0.6661, 0.5863], ["Ga", 0.8246, 0.1597, 0.5806], ["N", 0.1602, 0.6594, 0.5696], ["N", 0.3303, 0.9944, 0.5689], ["N", 0.1617, 0.1622, 0.5683], ["N", 0.3286, 0.4936, 0.5702], ["N", 0.5042, 0.825, 0.5692], ["N", 0.4921, 0.3288, 0.5681], ["N", 0.6594, 0.6501, 0.5687], ["N", 0.8303, 0.9969, 0.568], ["N", 0.6588, 0.1584, 0.5673], ["N", 0.8268, 0.4911, 0.5698], ["N", 0.9988, 0.8305, 0.5702], ["N", 0.9973, 0.329, 0.5706], ["Ga", 0.1651, 0.6656, 0.529], ["Ga", 0.3325, 0.999, 0.5283], ["Ga", 0.1656, 0.1662, 0.5282], ["Ga", 0.3334, 0.499, 0.529], ["Ga", 0.5013, 0.8321, 0.5284], ["Ga", 0.4991, 0.3337, 0.528], ["Ga", 0.6661, 0.6635, 0.5287], ["Ga", 0.8332, 0.9996, 0.5279], ["Ga", 0.6657, 0.1659, 0.5275], ["Ga", 0.8331, 0.4997, 0.5293], ["Ga", 0.9997, 0.8325, 0.5294], ["Ga", 0.0002, 0.3338, 0.5291], ["N", 0.0, 0.5, 0.5152], ["N", 0.1667, 0.8333, 0.5152], ["N", 0.0, 0.0, 0.5152], ["N", 0.1667, 0.3333, 0.5152], ["N", 0.3333, 0.6667, 0.5152], ["N", 0.3333, 0.1667, 0.5152], ["N", 0.5, 0.5, 0.5152], ["N", 0.6667, 0.8333, 0.5152], ["N", 0.5, 0.0, 0.5152], ["N", 0.6667, 0.3333, 0.5152], ["N", 0.8333, 0.6667, 0.5152], ["N", 0.8333, 0.1667, 0.5152], ["Ga", 0.0, 0.5, 0.4746], ["Ga", 0.1667, 0.8333, 0.4746], ["Ga", 0.0, 0.0, 0.4746], ["Ga", 0.1667, 0.3333, 0.4746], ["Ga", 0.3333, 0.6667, 0.4746], ["Ga", 0.3333, 0.1667, 0.4746], ["Ga", 0.5, 0.5, 0.4746], ["Ga", 0.6667, 0.8333, 0.4746], ["Ga", 0.5, 0.0, 0.4746], ["Ga", 0.6667, 0.3333, 0.4746], ["Ga", 0.8333, 0.6667, 0.4746], ["Ga", 0.8333, 0.1667, 0.4746], ["N", 0.1667, 0.6667, 0.4613], ["N", 0.3333, 1.0, 0.4613], ["N", 0.1667, 0.1667, 0.4613], ["N", 0.3333, 0.5, 0.4613], ["N", 0.5, 0.8333, 0.4613], ["N", 0.5, 0.3333, 0.4613], ["N", 0.6667, 0.6667, 0.4613], ["N", 0.8333, 1.0, 0.4613], ["N", 0.6667, 0.1667, 0.4613], ["N", 0.8333, 0.5, 0.4613], ["N", 0.0, 0.8333, 0.4613], ["N", 1.0, 0.3333, 0.4613], ["Ga", 0.1667, 0.6667, 0.4207], ["Ga", 0.3333, 1.0, 0.4207], ["Ga", 0.1667, 0.1667, 0.4207], ["Ga", 0.3333, 0.5, 0.4207], ["Ga", 0.5, 0.8333, 0.4207], ["Ga", 0.5, 0.3333, 0.4207], ["Ga", 0.6667, 0.6667, 0.4207], ["Ga", 0.8333, 1.0, 0.4207], ["Ga", 0.6667, 0.1667, 0.4207], ["Ga", 0.8333, 0.5, 0.4207], ["Ga", 0.0, 0.8333, 0.4207], ["Ga", 1.0, 0.3333, 0.4207], ["N", 0.0, 0.5, 0.4074], ["N", 0.1667, 0.8333, 0.4074], ["N", 0.0, 0.0, 0.4074], ["N", 0.1667, 0.3333, 0.4074], ["N", 0.3333, 0.6667, 0.4074], ["N", 0.3333, 0.1667, 0.4074], ["N", 0.5, 0.5, 0.4074], ["N", 0.6667, 0.8333, 0.4074], ["N", 0.5, 0.0, 0.4074], ["N", 0.6667, 0.3333, 0.4074], ["N", 0.8333, 0.6667, 0.4074], ["N", 0.8333, 0.1667, 0.4074], ["Ga", 0.0, 0.5, 0.3667], ["Ga", 0.1667, 0.8333, 0.3667], ["Ga", 0.0, 0.0, 0.3667], ["Ga", 0.1667, 0.3333, 0.3667], ["Ga", 0.3333, 0.6667, 0.3667], ["Ga", 0.3333, 0.1667, 0.3667], ["Ga", 0.5, 0.5, 0.3667], ["Ga", 0.6667, 0.8333, 0.3667], ["Ga", 0.5, 0.0, 0.3667], ["Ga", 0.6667, 0.3333, 0.3667], ["Ga", 0.8333, 0.6667, 0.3667], ["Ga", 0.8333, 0.1667, 0.3667], ["N", 0.1667, 0.6667, 0.3535], ["N", 0.3333, 1.0, 0.3535], ["N", 0.1667, 0.1667, 0.3535], ["N", 0.3333, 0.5, 0.3535], ["N", 0.5, 0.8333, 0.3535], ["N", 0.5, 0.3333, 0.3535], ["N", 0.6667, 0.6667, 0.3535], ["N", 0.8333, 1.0, 0.3535], ["N", 0.6667, 0.1667, 0.3535], ["N", 0.8333, 0.5, 0.3535], ["N", 0.0, 0.8333, 0.3535], ["N", 1.0, 0.3333, 0.3535], ["H", 0.3333, 1.0, 0.3323], ["H", 0.1667, 0.1667, 0.3323], ["H", 0.3333, 0.5, 0.3323], ["H", 0.5, 0.8333, 0.3323], ["H", 0.6667, 0.6667, 0.3323], ["H", 0.6667, 0.1667, 0.3323], ["H", 0.8333, 0.5, 0.3323], ["H", 0.0, 0.8333, 0.3323], ["H", 1.0, 0.3333, 0.3323], ["Ga", 0.0052, 0.5038, 0.0019], ["Ga", 0.1729, 0.8371, 0.9996], ["Ga", 0.9997, 0.0024, 0.9995], ["Ga", 0.1747, 0.3368, 0.0004], ["Ga", 0.342, 0.6646, 0.9992], ["Ga", 0.3299, 0.1627, 0.0006], ["Ga", 0.5075, 0.4978, 0.0026], ["Ga", 0.6679, 0.8343, 0.0], ["Ga", 0.5011, 0.0017, 0.9986], ["Ga", 0.6709, 0.3338, 0.0033], ["Ga", 0.8393, 0.6719, 0.9991], ["Ga", 0.8372, 0.1716, 0.0004], ["N", 0.1745, 0.6691, 0.0122], ["N", 0.3353, 0.0002, 0.0137], ["N", 0.1652, 0.167, 0.0135], ["N", 0.3403, 0.4993, 0.0146], ["N", 0.5012, 0.8352, 0.0126], ["N", 0.5002, 0.3276, 0.0139], ["N", 0.672, 0.6664, 0.0135], ["N", 0.8352, 0.0041, 0.0132], ["N", 0.6679, 0.1654, 0.0139], ["N", 0.8381, 0.5055, 0.0141], ["N", 0.005, 0.8376, 0.0128], ["N", 0.0082, 0.3379, 0.0133], ["Ga", 0.1686, 0.6677, 0.0535], ["Ga", 0.3339, 0.9998, 0.0538], ["Ga", 0.1661, 0.1665, 0.0539], ["Ga", 0.3337, 0.5, 0.0544], ["Ga", 0.5001, 0.8338, 0.0533], ["Ga", 0.4993, 0.332, 0.0545], ["Ga", 0.668, 0.6671, 0.054], ["Ga", 0.8338, 0.0006, 0.0537], ["Ga", 0.6663, 0.1652, 0.0541], ["Ga", 0.8343, 0.5018, 0.0544], ["Ga", 0.0009, 0.8342, 0.0535], ["Ga", 0.0013, 0.3336, 0.054], ["N", 0.0, 0.5, 0.0672], ["N", 0.1667, 0.8333, 0.0672], ["N", 0.0, 0.0, 0.0672], ["N", 0.1667, 0.3333, 0.0672], ["N", 0.3333, 0.6667, 0.0672], ["N", 0.3333, 0.1667, 0.0672], ["N", 0.5, 0.5, 0.0672], ["N", 0.6667, 0.8333, 0.0672], ["N", 0.5, 0.0, 0.0672], ["N", 0.6667, 0.3333, 0.0672], ["N", 0.8333, 0.6667, 0.0672], ["N", 0.8333, 0.1667, 0.0672], ["Ga", 0.0, 0.5, 0.1078], ["Ga", 0.1667, 0.8333, 0.1078], ["Ga", 0.0, 0.0, 0.1078], ["Ga", 0.1667, 0.3333, 0.1078], ["Ga", 0.3333, 0.6667, 0.1078], ["Ga", 0.3333, 0.1667, 0.1078], ["Ga", 0.5, 0.5, 0.1078], ["Ga", 0.6667, 0.8333, 0.1078], ["Ga", 0.5, 0.0, 0.1078], ["Ga", 0.6667, 0.3333, 0.1078], ["Ga", 0.8333, 0.6667, 0.1078], ["Ga", 0.8333, 0.1667, 0.1078], ["N", 0.1667, 0.6667, 0.1211], ["N", 0.3333, 1.0, 0.1211], ["N", 0.1667, 0.1667, 0.1211], ["N", 0.3333, 0.5, 0.1211], ["N", 0.5, 0.8333, 0.1211], ["N", 0.5, 0.3333, 0.1211], ["N", 0.6667, 0.6667, 0.1211], ["N", 0.8333, 1.0, 0.1211], ["N", 0.6667, 0.1667, 0.1211], ["N", 0.8333, 0.5, 0.1211], ["N", 0.0, 0.8333, 0.1211], ["N", 1.0, 0.3333, 0.1211], ["Ga", 0.1667, 0.6667, 0.1617], ["Ga", 0.3333, 1.0, 0.1617], ["Ga", 0.1667, 0.1667, 0.1617], ["Ga", 0.3333, 0.5, 0.1617], ["Ga", 0.5, 0.8333, 0.1617], ["Ga", 0.5, 0.3333, 0.1617], ["Ga", 0.6667, 0.6667, 0.1617], ["Ga", 0.8333, 1.0, 0.1617], ["Ga", 0.6667, 0.1667, 0.1617], ["Ga", 0.8333, 0.5, 0.1617], ["Ga", 0.0, 0.8333, 0.1617], ["Ga", 1.0, 0.3333, 0.1617], ["N", 0.0, 0.5, 0.175], ["N", 0.1667, 0.8333, 0.175], ["N", 0.0, 0.0, 0.175], ["N", 0.1667, 0.3333, 0.175], ["N", 0.3333, 0.6667, 0.175], ["N", 0.3333, 0.1667, 0.175], ["N", 0.5, 0.5, 0.175], ["N", 0.6667, 0.8333, 0.175], ["N", 0.5, 0.0, 0.175], ["N", 0.6667, 0.3333, 0.175], ["N", 0.8333, 0.6667, 0.175], ["N", 0.8333, 0.1667, 0.175], ["Ga", 0.0, 0.5, 0.2156], ["Ga", 0.1667, 0.8333, 0.2156], ["Ga", 0.0, 0.0, 0.2156], ["Ga", 0.1667, 0.3333, 0.2156], ["Ga", 0.3333, 0.6667, 0.2156], ["Ga", 0.3333, 0.1667, 0.2156], ["Ga", 0.5, 0.5, 0.2156], ["Ga", 0.6667, 0.8333, 0.2156], ["Ga", 0.5, 0.0, 0.2156], ["Ga", 0.6667, 0.3333, 0.2156], ["Ga", 0.8333, 0.6667, 0.2156], ["Ga", 0.8333, 0.1667, 0.2156], ["N", 0.1667, 0.6667, 0.2289], ["N", 0.3333, 1.0, 0.2289], ["N", 0.1667, 0.1667, 0.2289], ["N", 0.3333, 0.5, 0.2289], ["N", 0.5, 0.8333, 0.2289], ["N", 0.5, 0.3333, 0.2289], ["N", 0.6667, 0.6667, 0.2289], ["N", 0.8333, 1.0, 0.2289], ["N", 0.6667, 0.1667, 0.2289], ["N", 0.8333, 0.5, 0.2289], ["N", 0.0, 0.8333, 0.2289], ["N", 1.0, 0.3333, 0.2289], ["H", 0.3333, 1.0, 0.2501], ["H", 0.1667, 0.1667, 0.2501], ["H", 0.3333, 0.5, 0.2501], ["H", 0.5, 0.8333, 0.2501], ["H", 0.6667, 0.6667, 0.2501], ["H", 0.6667, 0.1667, 0.2501], ["H", 0.8333, 0.5, 0.2501], ["H", 0.0, 0.8333, 0.2501], ["H", 1.0, 0.3333, 0.2501], ["Ga", 0.6899, 0.4442, 0.6867], ["Si", 0.4435, 0.319, 0.7967], ["Ga", 0.3587, 0.9329, 0.8744], ["O", 0.3268, 0.17, 0.8098], ["Ga", 0.4053, 0.9494, 0.7412], ["O", 0.4609, 0.6598, 0.6757], ["O", 0.3054, 0.6972, 0.7149], ["O", 0.945, 0.0863, 0.8124], ["O", 0.2717, 0.0245, 0.8582], ["O", 0.1757, 0.02, 0.9158], ["O", 0.8457, 0.2276, 0.9643], ["O", 0.2247, 0.8276, 0.752], ["O", 0.5107, 0.7022, 0.7724], ["Ga", 0.5177, 0.5573, 0.6579], ["Ga", 0.7252, 0.0675, 0.7576], ["Ga", 0.5801, 0.6032, 0.8304], ["Ga", 0.6917, 0.9201, 0.8879], ["O", 0.8235, 0.3545, 0.9189], ["O", 0.4551, 0.1347, 0.6594], ["O", 0.6746, 0.8216, 0.9635], ["Si", 0.8414, 0.3577, 0.9512], ["O", 0.3304, 0.8043, 0.6655], ["Ga", 0.001, 0.9836, 0.7947], ["O", 0.934, 0.5048, 0.8651], ["Ga", 0.5732, 0.3691, 0.9392], ["O", 0.496, 0.4629, 0.9631], ["O", 0.5622, 0.2986, 0.7802], ["O", 0.5286, 0.4127, 0.8242], ["Ga", 0.1908, 0.1119, 0.8822], ["O", 0.1925, 0.5157, 0.6737], ["O", 0.1761, 0.8317, 0.9606], ["O", 0.7766, 0.1472, 0.6172], ["O", 0.4769, 0.0153, 0.9615], ["O", 0.9955, 0.4649, 0.6251], ["Ga", 0.8251, 0.8456, 0.9453], ["Ga", 0.5332, 0.367, 0.8618], ["Si", 0.3213, 0.665, 0.6829], ["O", 0.1386, 0.231, 0.9105], ["O", 0.7681, 0.4187, 0.6548], ["O", 0.4081, 0.5028, 0.9181], ["O", 0.9085, 0.2421, 0.8497], ["O", 0.3013, 0.1759, 0.619], ["Ga", 0.373, 0.6664, 0.859], ["O", 0.1685, 0.1061, 0.6647], ["O", 0.9808, 0.2278, 0.667], ["O", 0.7197, 0.319, 0.7113], ["O", 0.9472, 0.8613, 0.6594], ["O", 0.9854, 0.0104, 0.9602], ["Ga", 0.4744, 0.2983, 0.6393], ["O", 0.7041, 0.6498, 0.6552], ["O", 0.0206, 0.3465, 0.7255], ["O", 0.5645, 0.8798, 0.8133], ["O", 0.3214, 0.0645, 0.7244], ["Ga", 0.5633, 0.0658, 0.9259], ["Si", 0.1584, 0.1587, 0.6332], ["O", 0.2207, 0.5132, 0.8787], ["O", 0.2071, 0.8386, 0.6206], ["O", 0.6746, 0.3322, 0.8685], ["O", 0.7832, 0.5969, 0.7076], ["O", 0.0149, 0.6276, 0.668], ["O", 0.9999, 0.5803, 0.7324], ["O", 0.3314, 0.6793, 0.6195], ["O", 0.6769, 0.5104, 0.9142], ["O", 0.7593, 0.9408, 0.7735], ["Si", 0.9347, 0.1108, 0.8455], ["O", 0.7408, 0.9083, 0.6547], ["O", 0.7886, 0.8045, 0.6104], ["O", 0.7017, 0.363, 0.9647], ["O", 0.6125, 0.5629, 0.8659], ["Si", 0.5242, 0.9935, 0.8229], ["Ga", 0.019, 0.6865, 0.9448], ["Ga", 0.1468, 0.9365, 0.7399], ["Si", 0.6939, 0.2837, 0.7914], ["O", 0.5439, 0.0126, 0.7649], ["O", 0.1997, 0.5501, 0.774], ["Ga", 0.2624, 0.3849, 0.8921], ["O", 0.3611, 0.6205, 0.963], ["Si", 0.7955, 0.8058, 0.6447], ["O", 0.4807, 0.9564, 0.6198], ["O", 0.8081, 0.9715, 0.8594], ["O", 0.9782, 0.5087, 0.9627], ["O", 0.6964, 0.0397, 0.9133], ["Ga", 0.6041, 0.6326, 0.9003], ["O", 0.4788, 0.4617, 0.6227], ["O", 0.0852, 0.8709, 0.7021], ["O", 0.0123, 0.0523, 0.6191], ["O", 0.3644, 0.955, 0.8147], ["O", 0.1705, 0.315, 0.6251], ["O", 0.1013, 0.9214, 0.8144], ["O", 0.8719, 0.707, 0.9599], ["Ga", 0.0889, 0.3975, 0.6479], ["O", 0.6975, 0.125, 0.6659], ["O", 0.905, 0.6348, 0.618], ["Ga", 0.665, 0.1373, 0.7016], ["Si", 0.2606, 0.0146, 0.823], ["O", 0.3758, 0.3974, 0.7814], ["Ga", 0.3103, 0.0057, 0.9396], ["O", 0.0841, 0.1413, 0.8582], ["Ga", 0.1489, 0.1435, 0.9415], ["O", 0.7051, 0.745, 0.81], ["Ga", 0.3686, 0.0367, 0.6893], ["O", 0.0357, 0.9739, 0.7593], ["Ga", 0.1834, 0.6365, 0.7442], ["Ga", 0.8243, 0.3421, 0.8439], ["O", 0.4962, 0.1969, 0.9241], ["Ga", 0.9677, 0.1901, 0.7068], ["O", 0.7804, 0.0943, 0.7209], ["Ga", 0.1048, 0.5969, 0.8811], ["O", 0.8015, 0.4086, 0.8109], ["O", 0.0118, 0.6394, 0.909], ["O", 0.2203, 0.3454, 0.9616], ["O", 0.289, 0.1346, 0.9632], ["O", 0.5083, 0.3936, 0.6736], ["Ga", 0.8075, 0.4726, 0.8943], ["O", 0.7836, 0.2656, 0.7654], ["O", 0.3588, 0.2982, 0.8774], ["Si", 0.0422, 0.9716, 0.6825], ["O", 0.9915, 0.0413, 0.7049], ["Si", 0.6339, 0.8172, 0.7912], ["Si", 0.9145, 0.5421, 0.6426], ["Si", 0.3315, 0.8161, 0.6317], ["Ga", 0.6044, 0.1316, 0.636], ["Ga", 0.9648, 0.6663, 0.7011], ["O", 0.2574, 0.7454, 0.8637], ["O", 0.5271, 0.7416, 0.8825], ["O", 0.586, 0.2613, 0.6154], ["Ga", 0.8837, 0.3855, 0.7338], ["O", 0.4895, 0.9887, 0.7062], ["O", 0.5244, 0.9901, 0.8568], ["O", 0.7573, 0.8051, 0.9096], ["O", 0.4026, 0.5882, 0.8279], ["Si", 0.366, 0.4879, 0.9512], ["Ga", 0.3537, 0.551, 0.785], ["O", 0.3801, 0.9345, 0.9116], ["O", 0.6392, 0.151, 0.8131], ["Ga", 0.8277, 0.0902, 0.6484]]}, "structure_after_r2scan": {"lattice_angstrom": [[9.567, 5.524, 0.0], [-9.567, 5.524, 0.0], [0.0, 0.0, 48.178]], "sites_fractional": [["Ga", 0.995, 0.499, 0.5847], ["Ga", 0.164, 0.8302, 0.584], ["Ga", 0.9927, 0.998, 0.5825], ["Ga", 0.1639, 0.3309, 0.5829], ["Ga", 0.3318, 0.6652, 0.582], ["Ga", 0.3292, 0.1653, 0.5802], ["Ga", 0.4955, 0.4965, 0.5837], ["Ga", 0.6774, 0.8285, 0.5814], ["Ga", 0.4974, 0.994, 0.5808], ["Ga", 0.6586, 0.3281, 0.5797], ["Ga", 0.8338, 0.6712, 0.5859], ["Ga", 0.825, 0.1637, 0.5813], ["N", 0.1617, 0.6624, 0.5696], ["N", 0.3313, 0.9983, 0.5691], ["N", 0.1626, 0.1665, 0.5683], ["N", 0.3294, 0.4971, 0.5701], ["N", 0.5053, 0.8295, 0.5694], ["N", 0.4932, 0.333, 0.568], ["N", 0.6618, 0.6553, 0.5687], ["N", 0.8315, 0.0019, 0.568], ["N", 0.6595, 0.1618, 0.5674], ["N", 0.829, 0.4951, 0.5698], ["N", 0.0011, 0.8351, 0.5701], ["N", 0.9978, 0.3326, 0.5708], ["Ga", 0.1652, 0.6659, 0.5291], ["Ga", 0.3326, 0.9995, 0.5285], ["Ga", 0.1657, 0.1668, 0.5283], ["Ga", 0.3333, 0.4994, 0.529], ["Ga", 0.5015, 0.8328, 0.5286], ["Ga", 0.4991, 0.3341, 0.5281], ["Ga", 0.6664, 0.6642, 0.5287], ["Ga", 0.8334, 0.0004, 0.5281], ["Ga", 0.6657, 0.166, 0.5277], ["Ga", 0.8335, 0.5002, 0.5293], ["Ga", 0.0002, 0.8333, 0.5294], ["Ga", 0.0001, 0.3341, 0.5293], ["N", 0.0, 0.5, 0.5152], ["N", 0.1667, 0.8333, 0.5152], ["N", 0.0, 0.0, 0.5152], ["N", 0.1667, 0.3333, 0.5152], ["N", 0.3333, 0.6667, 0.5152], ["N", 0.3333, 0.1667, 0.5152], ["N", 0.5, 0.5, 0.5152], ["N", 0.6667, 0.8333, 0.5152], ["N", 0.5, 0.0, 0.5152], ["N", 0.6667, 0.3333, 0.5152], ["N", 0.8333, 0.6667, 0.5152], ["N", 0.8333, 0.1667, 0.5152], ["Ga", 0.0, 0.5, 0.4746], ["Ga", 0.1667, 0.8333, 0.4746], ["Ga", 0.0, 0.0, 0.4746], ["Ga", 0.1667, 0.3333, 0.4746], ["Ga", 0.3333, 0.6667, 0.4746], ["Ga", 0.3333, 0.1667, 0.4746], ["Ga", 0.5, 0.5, 0.4746], ["Ga", 0.6667, 0.8333, 0.4746], ["Ga", 0.5, 0.0, 0.4746], ["Ga", 0.6667, 0.3333, 0.4746], ["Ga", 0.8333, 0.6667, 0.4746], ["Ga", 0.8333, 0.1667, 0.4746], ["N", 0.1667, 0.6667, 0.4613], ["N", 0.3333, 1.0, 0.4613], ["N", 0.1667, 0.1667, 0.4613], ["N", 0.3333, 0.5, 0.4613], ["N", 0.5, 0.8333, 0.4613], ["N", 0.5, 0.3333, 0.4613], ["N", 0.6667, 0.6667, 0.4613], ["N", 0.8333, 1.0, 0.4613], ["N", 0.6667, 0.1667, 0.4613], ["N", 0.8333, 0.5, 0.4613], ["N", 0.0, 0.8333, 0.4613], ["N", 1.0, 0.3333, 0.4613], ["Ga", 0.1667, 0.6667, 0.4207], ["Ga", 0.3333, 1.0, 0.4207], ["Ga", 0.1667, 0.1667, 0.4207], ["Ga", 0.3333, 0.5, 0.4207], ["Ga", 0.5, 0.8333, 0.4207], ["Ga", 0.5, 0.3333, 0.4207], ["Ga", 0.6667, 0.6667, 0.4207], ["Ga", 0.8333, 1.0, 0.4207], ["Ga", 0.6667, 0.1667, 0.4207], ["Ga", 0.8333, 0.5, 0.4207], ["Ga", 0.0, 0.8333, 0.4207], ["Ga", 1.0, 0.3333, 0.4207], ["N", 0.0, 0.5, 0.4074], ["N", 0.1667, 0.8333, 0.4074], ["N", 0.0, 0.0, 0.4074], ["N", 0.1667, 0.3333, 0.4074], ["N", 0.3333, 0.6667, 0.4074], ["N", 0.3333, 0.1667, 0.4074], ["N", 0.5, 0.5, 0.4074], ["N", 0.6667, 0.8333, 0.4074], ["N", 0.5, 0.0, 0.4074], ["N", 0.6667, 0.3333, 0.4074], ["N", 0.8333, 0.6667, 0.4074], ["N", 0.8333, 0.1667, 0.4074], ["Ga", 0.0, 0.5, 0.3667], ["Ga", 0.1667, 0.8333, 0.3667], ["Ga", 0.0, 0.0, 0.3667], ["Ga", 0.1667, 0.3333, 0.3667], ["Ga", 0.3333, 0.6667, 0.3667], ["Ga", 0.3333, 0.1667, 0.3667], ["Ga", 0.5, 0.5, 0.3667], ["Ga", 0.6667, 0.8333, 0.3667], ["Ga", 0.5, 0.0, 0.3667], ["Ga", 0.6667, 0.3333, 0.3667], ["Ga", 0.8333, 0.6667, 0.3667], ["Ga", 0.8333, 0.1667, 0.3667], ["N", 0.1667, 0.6667, 0.3535], ["N", 0.3333, 1.0, 0.3535], ["N", 0.1667, 0.1667, 0.3535], ["N", 0.3333, 0.5, 0.3535], ["N", 0.5, 0.8333, 0.3535], ["N", 0.5, 0.3333, 0.3535], ["N", 0.6667, 0.6667, 0.3535], ["N", 0.8333, 1.0, 0.3535], ["N", 0.6667, 0.1667, 0.3535], ["N", 0.8333, 0.5, 0.3535], ["N", 0.0, 0.8333, 0.3535], ["N", 1.0, 0.3333, 0.3535], ["H", 0.3333, 1.0, 0.3323], ["H", 0.1667, 0.1667, 0.3323], ["H", 0.3333, 0.5, 0.3323], ["H", 0.5, 0.8333, 0.3323], ["H", 0.6667, 0.6667, 0.3323], ["H", 0.6667, 0.1667, 0.3323], ["H", 0.8333, 0.5, 0.3323], ["H", 0.0, 0.8333, 0.3323], ["H", 1.0, 0.3333, 0.3323], ["Ga", 0.0049, 0.5048, 0.0015], ["Ga", 0.1727, 0.8386, 0.9993], ["Ga", 0.9998, 0.0038, 0.9993], ["Ga", 0.1752, 0.3384, 0.0003], ["Ga", 0.3417, 0.6661, 0.9991], ["Ga", 0.3296, 0.1638, 0.0003], ["Ga", 0.5072, 0.4992, 0.0022], ["Ga", 0.6677, 0.8355, 0.9999], ["Ga", 0.5007, 0.0034, 0.9982], ["Ga", 0.6709, 0.3354, 0.0028], ["Ga", 0.839, 0.6731, 0.999], ["Ga", 0.837, 0.1733, 0.9999], ["N", 0.1741, 0.6703, 0.0121], ["N", 0.3351, 0.0014, 0.0136], ["N", 0.1655, 0.1684, 0.0134], ["N", 0.3408, 0.501, 0.0145], ["N", 0.5011, 0.8367, 0.0125], ["N", 0.5003, 0.329, 0.0136], ["N", 0.6719, 0.6675, 0.0134], ["N", 0.8354, 0.0059, 0.013], ["N", 0.6679, 0.167, 0.0136], ["N", 0.8382, 0.5067, 0.014], ["N", 0.0049, 0.8388, 0.0128], ["N", 0.0084, 0.3393, 0.0131], ["Ga", 0.1685, 0.6678, 0.0534], ["Ga", 0.3338, 1.0, 0.0537], ["Ga", 0.166, 0.1666, 0.0538], ["Ga", 0.3338, 0.5002, 0.0544], ["Ga", 0.5, 0.8341, 0.0532], ["Ga", 0.4993, 0.3321, 0.0543], ["Ga", 0.668, 0.6672, 0.0539], ["Ga", 0.8338, 0.001, 0.0535], ["Ga", 0.6662, 0.1654, 0.0539], ["Ga", 0.8342, 0.5019, 0.0543], ["Ga", 0.0008, 0.8343, 0.0534], ["Ga", 0.0013, 0.3338, 0.0538], ["N", 0.0, 0.5, 0.0672], ["N", 0.1667, 0.8333, 0.0672], ["N", 0.0, 0.0, 0.0672], ["N", 0.1667, 0.3333, 0.0672], ["N", 0.3333, 0.6667, 0.0672], ["N", 0.3333, 0.1667, 0.0672], ["N", 0.5, 0.5, 0.0672], ["N", 0.6667, 0.8333, 0.0672], ["N", 0.5, 0.0, 0.0672], ["N", 0.6667, 0.3333, 0.0672], ["N", 0.8333, 0.6667, 0.0672], ["N", 0.8333, 0.1667, 0.0672], ["Ga", 0.0, 0.5, 0.1078], ["Ga", 0.1667, 0.8333, 0.1078], ["Ga", 0.0, 0.0, 0.1078], ["Ga", 0.1667, 0.3333, 0.1078], ["Ga", 0.3333, 0.6667, 0.1078], ["Ga", 0.3333, 0.1667, 0.1078], ["Ga", 0.5, 0.5, 0.1078], ["Ga", 0.6667, 0.8333, 0.1078], ["Ga", 0.5, 0.0, 0.1078], ["Ga", 0.6667, 0.3333, 0.1078], ["Ga", 0.8333, 0.6667, 0.1078], ["Ga", 0.8333, 0.1667, 0.1078], ["N", 0.1667, 0.6667, 0.1211], ["N", 0.3333, 1.0, 0.1211], ["N", 0.1667, 0.1667, 0.1211], ["N", 0.3333, 0.5, 0.1211], ["N", 0.5, 0.8333, 0.1211], ["N", 0.5, 0.3333, 0.1211], ["N", 0.6667, 0.6667, 0.1211], ["N", 0.8333, 1.0, 0.1211], ["N", 0.6667, 0.1667, 0.1211], ["N", 0.8333, 0.5, 0.1211], ["N", 0.0, 0.8333, 0.1211], ["N", 1.0, 0.3333, 0.1211], ["Ga", 0.1667, 0.6667, 0.1617], ["Ga", 0.3333, 1.0, 0.1617], ["Ga", 0.1667, 0.1667, 0.1617], ["Ga", 0.3333, 0.5, 0.1617], ["Ga", 0.5, 0.8333, 0.1617], ["Ga", 0.5, 0.3333, 0.1617], ["Ga", 0.6667, 0.6667, 0.1617], ["Ga", 0.8333, 1.0, 0.1617], ["Ga", 0.6667, 0.1667, 0.1617], ["Ga", 0.8333, 0.5, 0.1617], ["Ga", 0.0, 0.8333, 0.1617], ["Ga", 1.0, 0.3333, 0.1617], ["N", 0.0, 0.5, 0.175], ["N", 0.1667, 0.8333, 0.175], ["N", 0.0, 0.0, 0.175], ["N", 0.1667, 0.3333, 0.175], ["N", 0.3333, 0.6667, 0.175], ["N", 0.3333, 0.1667, 0.175], ["N", 0.5, 0.5, 0.175], ["N", 0.6667, 0.8333, 0.175], ["N", 0.5, 0.0, 0.175], ["N", 0.6667, 0.3333, 0.175], ["N", 0.8333, 0.6667, 0.175], ["N", 0.8333, 0.1667, 0.175], ["Ga", 0.0, 0.5, 0.2156], ["Ga", 0.1667, 0.8333, 0.2156], ["Ga", 0.0, 0.0, 0.2156], ["Ga", 0.1667, 0.3333, 0.2156], ["Ga", 0.3333, 0.6667, 0.2156], ["Ga", 0.3333, 0.1667, 0.2156], ["Ga", 0.5, 0.5, 0.2156], ["Ga", 0.6667, 0.8333, 0.2156], ["Ga", 0.5, 0.0, 0.2156], ["Ga", 0.6667, 0.3333, 0.2156], ["Ga", 0.8333, 0.6667, 0.2156], ["Ga", 0.8333, 0.1667, 0.2156], ["N", 0.1667, 0.6667, 0.2289], ["N", 0.3333, 1.0, 0.2289], ["N", 0.1667, 0.1667, 0.2289], ["N", 0.3333, 0.5, 0.2289], ["N", 0.5, 0.8333, 0.2289], ["N", 0.5, 0.3333, 0.2289], ["N", 0.6667, 0.6667, 0.2289], ["N", 0.8333, 1.0, 0.2289], ["N", 0.6667, 0.1667, 0.2289], ["N", 0.8333, 0.5, 0.2289], ["N", 0.0, 0.8333, 0.2289], ["N", 1.0, 0.3333, 0.2289], ["H", 0.3333, 1.0, 0.2501], ["H", 0.1667, 0.1667, 0.2501], ["H", 0.3333, 0.5, 0.2501], ["H", 0.5, 0.8333, 0.2501], ["H", 0.6667, 0.6667, 0.2501], ["H", 0.6667, 0.1667, 0.2501], ["H", 0.8333, 0.5, 0.2501], ["H", 0.0, 0.8333, 0.2501], ["H", 1.0, 0.3333, 0.2501], ["Ga", 0.6975, 0.4646, 0.6866], ["Si", 0.4375, 0.3244, 0.7967], ["Ga", 0.3551, 0.9389, 0.874], ["O", 0.3238, 0.1748, 0.8099], ["Ga", 0.406, 0.9033, 0.7342], ["O", 0.4673, 0.6666, 0.6791], ["O", 0.3187, 0.7188, 0.7168], ["O", 0.9498, 0.1023, 0.8127], ["O", 0.2652, 0.0281, 0.8579], ["O", 0.1741, 0.0242, 0.9154], ["O", 0.8444, 0.2315, 0.9639], ["O", 0.2291, 0.8508, 0.7478], ["O", 0.5127, 0.7056, 0.772], ["Ga", 0.5231, 0.5715, 0.6585], ["Ga", 0.7211, 0.0686, 0.7568], ["Ga", 0.5774, 0.6092, 0.8303], ["Ga", 0.693, 0.9266, 0.8878], ["O", 0.8236, 0.361, 0.9184], ["O", 0.4567, 0.1582, 0.6593], ["O", 0.6733, 0.8221, 0.9633], ["Si", 0.8408, 0.3618, 0.9508], ["O", 0.3384, 0.8069, 0.6657], ["Ga", 0.9944, 0.9928, 0.794], ["O", 0.9329, 0.5148, 0.8643], ["Ga", 0.5731, 0.3744, 0.9388], ["O", 0.4951, 0.4664, 0.9628], ["O", 0.5548, 0.3051, 0.7793], ["O", 0.5257, 0.4185, 0.824], ["Ga", 0.1887, 0.1174, 0.8819], ["O", 0.1969, 0.5252, 0.6762], ["O", 0.1742, 0.8344, 0.9604], ["O", 0.7756, 0.1561, 0.6177], ["O", 0.4754, 0.0188, 0.9612], ["O", 0.0013, 0.4766, 0.6258], ["Ga", 0.8242, 0.8476, 0.9451], ["Ga", 0.5305, 0.3732, 0.8616], ["Si", 0.3283, 0.6751, 0.6839], ["O", 0.1366, 0.2366, 0.9111], ["O", 0.7712, 0.4327, 0.6547], ["O", 0.4053, 0.5066, 0.9178], ["O", 0.9043, 0.251, 0.8497], ["O", 0.3046, 0.1912, 0.6186], ["Ga", 0.3713, 0.672, 0.8593], ["O", 0.1702, 0.1204, 0.6648], ["O", 0.977, 0.2425, 0.6677], ["O", 0.7212, 0.3352, 0.7106], ["O", 0.9545, 0.8734, 0.6583], ["O", 0.9842, 0.0122, 0.9601], ["Ga", 0.4821, 0.3163, 0.6385], ["O", 0.7085, 0.6624, 0.6547], ["O", 0.0133, 0.3481, 0.727], ["O", 0.5564, 0.8815, 0.8127], ["O", 0.2847, 0.1354, 0.7211], ["Ga", 0.5607, 0.0697, 0.9257], ["Si", 0.1618, 0.1719, 0.6332], ["O", 0.2181, 0.5185, 0.8788], ["O", 0.2088, 0.8383, 0.6208], ["O", 0.6734, 0.3402, 0.8681], ["O", 0.7888, 0.6183, 0.707], ["O", 0.0184, 0.6391, 0.6685], ["O", 0.998, 0.5879, 0.7319], ["O", 0.3384, 0.6856, 0.6196], ["O", 0.676, 0.5166, 0.914], ["O", 0.7627, 0.9499, 0.7746], ["Si", 0.9347, 0.1225, 0.8457], ["O", 0.7448, 0.9193, 0.6543], ["O", 0.7942, 0.8154, 0.61], ["O", 0.7013, 0.3672, 0.9643], ["O", 0.6076, 0.5679, 0.8659], ["Si", 0.5137, 0.9938, 0.822], ["Ga", 0.017, 0.6891, 0.9447], ["Ga", 0.1609, 0.9724, 0.7387], ["Si", 0.6838, 0.2855, 0.7904], ["O", 0.5347, 0.9845, 0.76], ["O", 0.2038, 0.572, 0.775], ["Ga", 0.2574, 0.3875, 0.8918], ["O", 0.36, 0.6236, 0.9629], ["Si", 0.8017, 0.8188, 0.6443], ["O", 0.481, 0.9646, 0.6203], ["O", 0.8088, 0.9804, 0.8591], ["O", 0.9783, 0.5121, 0.9623], ["O", 0.695, 0.0457, 0.913], ["Ga", 0.6017, 0.6385, 0.9002], ["O", 0.4844, 0.4767, 0.6227], ["O", 0.0873, 0.8854, 0.7022], ["O", 0.0176, 0.0653, 0.6186], ["O", 0.353, 0.9539, 0.8144], ["O", 0.1716, 0.327, 0.6258], ["O", 0.0931, 0.9294, 0.8144], ["O", 0.8698, 0.7085, 0.9599], ["Ga", 0.0928, 0.4107, 0.6495], ["O", 0.6878, 0.1265, 0.6668], ["O", 0.9091, 0.6437, 0.6176], ["Ga", 0.6556, 0.1494, 0.7021], ["Si", 0.2529, 0.0181, 0.8227], ["O", 0.3681, 0.4033, 0.782], ["Ga", 0.3075, 0.0079, 0.9393], ["O", 0.0848, 0.1583, 0.8592], ["Ga", 0.1473, 0.1458, 0.9414], ["O", 0.7034, 0.7522, 0.8104], ["Ga", 0.3771, 0.1267, 0.6926], ["O", 0.0358, 0.9859, 0.7591], ["Ga", 0.1738, 0.6531, 0.7463], ["Ga", 0.822, 0.3518, 0.8435], ["O", 0.4959, 0.2021, 0.9238], ["Ga", 0.9606, 0.1953, 0.707], ["O", 0.7695, 0.0984, 0.7198], ["Ga", 0.1029, 0.6032, 0.8808], ["O", 0.7932, 0.4082, 0.8101], ["O", 0.0099, 0.6454, 0.9088], ["O", 0.2199, 0.3486, 0.9617], ["O", 0.287, 0.1361, 0.9631], ["O", 0.5129, 0.408, 0.6741], ["Ga", 0.8066, 0.4795, 0.894], ["O", 0.7698, 0.2654, 0.7641], ["O", 0.3564, 0.3029, 0.8773], ["Si", 0.0435, 0.9822, 0.6824], ["O", 0.9756, 0.0431, 0.7028], ["Si", 0.6325, 0.8233, 0.7912], ["Si", 0.9196, 0.5544, 0.6428], ["Si", 0.3353, 0.8207, 0.6324], ["Ga", 0.599, 0.1401, 0.637], ["Ga", 0.9706, 0.6862, 0.7012], ["O", 0.2556, 0.7511, 0.8635], ["O", 0.5269, 0.7489, 0.8823], ["O", 0.5898, 0.2718, 0.6152], ["Ga", 0.8796, 0.3929, 0.7336], ["O", 0.468, 0.0362, 0.7067], ["O", 0.5195, 0.9974, 0.8559], ["O", 0.757, 0.8107, 0.9094], ["O", 0.3998, 0.5946, 0.8279], ["Si", 0.3647, 0.491, 0.9509], ["Ga", 0.3531, 0.5609, 0.7858], ["O", 0.378, 0.9393, 0.9111], ["O", 0.6245, 0.1465, 0.8099], ["Ga", 0.8246, 0.1019, 0.6495]]}, "definitions": "The barrier for holes is the channel's valence edge less the insulator's, and that for electrons is the insulator's conduction edge less the channel's. By our own rule, the glass's valence edge passes over one filled level for every 20 anions, which in oxides usually puts it 0.2 to 0.7 eV under the highest, and with nitrogen can put it further. Its conduction edge passes over up to as many empty levels that are spread over fewer than ten atoms.", "run_times": ["r²SCAN and HSE06 on the channel's crystal (4 atoms): 11 s on 16 vCPUs (Intel Xeon).", "melt, quench and vibrations of the glass with PET-MAD, 6 runs (122 atoms): 1,129 to 1,487 s each on 4 vCPUs (Intel Xeon).", "r²SCAN relaxation of the glass in the DFT code, 6 runs (122 atoms): 143 to 1,063 s each on 16 vCPUs (AMD EPYC, Intel Xeon).", "levels of the glass in the DFT code, once with HSE06 and twice with dielectric-dependent PBE0, 6 runs (122 atoms): 358 to 1,308 s each on 16 vCPUs (AMD EPYC, Intel Xeon).", "melt and quench of the insulator on the channel with PET-MAD, 10 runs (304 atoms): 1,395 to 2,077 s each on 16 vCPUs (AMD EPYC).", "r²SCAN relaxation of the stack in the DFT code, 10 runs (394 atoms): 307 to 1,203 s each on 16 vCPUs (AMD EPYC, Intel Xeon)."]}